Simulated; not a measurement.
{"material": "amorphous Si₄O₅N₂", "defect": "Hf in place of Si", "method": "These results are calculated by density functional theory, in the hybrid HSE06 unless a key names another functional. The film is modelled by 6 periodic cells, with no surface, which were chosen from 32 for a low energy, a wide gap and few dangling bonds. First learned NEP potentials quenched them from the melt at about 4 K/ps and a chosen density, with springs against gas molecules, and the learned PET-MAD-S 1.6 annealed those. r²SCAN then aged each by keeping whichever of over 100 local disturbances lowered it, and r²SCAN+rVV10 relaxed it to zero stress. Plain r²SCAN then relaxed its atoms once more. Each site is a random Si atom of a cell. The film only relaxes about the defect, and isn't melted or annealed with it, so an impurity that was there during growth may be bonded otherwise. Our plane-wave PAW DFT code relaxed each charge at fixed volume and spin, first in r²SCAN (500 eV) from distorted starts and from the neighbouring charges' structures, and then in HSE06 (450 eV) from the best of those, at the k-point (¼, ¼, ¼), with Γ too for the band edges. Spin–orbit coupling and zero-point motion are left out. Charged cells have Kumagai and Oba's correction, and vertical levels that of Gake et al., both in our own code, with the film's dielectric constants from perturbation theory in r²SCAN, at Γ in one to three of its cells.", "known_error": "In our tests, mostly on vacancies, H and main-group guests in oxides and nitrides, a site's thermodynamic level in HSE06 moved by 0.05 eV in VASP at the same structures (root mean square), by 0.2 in a cell four times as large, and by 0.2 with 60% more starts, which moved a mean of six sites by 0.1. Most hardly moved, and a few by 1 eV or more. Those starts moved HSE06's vertical levels by 0.4 eV, and formation energies in both HSE06 and r²SCAN by 0.2, apart from two sites in Si₃N₄. Where we compared them, HSE06's gaps of such cells lay from about 1.5 eV under measured ones (SiO₂ and AlN) to about 1 over (Nb₂O₅), so whether a level near an edge is in a real film's gap isn't settled.", "check_against_measurements": "We found no measured level of an identified defect in an amorphous nitride. In HSE06, eleven vertical levels in amorphous oxides were 0.9 eV from measured absorption, photoemission and detrapping energies (root mean square), which misses our bar of 0.6, though an absorption also has the attraction that these leave out. The error in a change was 1.2 eV, against 2.1 for predicting none. HSE06's thermodynamic levels in two silicate glasses failed against redox potentials in melts: under 80% of pairs were in order, and changes were worse than predicting none. A melt compensates each charge and these cells don't, and the errors follow the defect's charge, by about 1 eV for each unit.", "warnings": ["Some of these results are doubtful; see the notes after them."], "definitions": "A level is the Fermi level at which two relaxed charges are equal in energy, whatever barrier lies between them. A vertical level keeps the atoms of its first charge, and has no attraction between electron and hole. Each method's edges are its own highest filled and lowest empty levels of the same cell with nothing added. They can be tail states, and they and the film's own traps can lie on the miscoordinated atoms that a fast quench leaves. U is the level at which a charge gains an electron less that at which it loses one. It is given only at sites where every carrier is on or beside the defect, and the spin on the Hf changes in both steps with no bond between anions made or broken, so its mean needn't be the difference of the mean levels. A carrier counts as spread if under about half of it lies in a sphere of 15 atoms' volume. So small a cell can't hold a shallow, hydrogen-like state. A state with no unpaired electron is spin-restricted. Each method has its own state of each charge, which is the lowest that it found, except that one with a spread carrier has to be 0.7 eV lower to count, and one with a carrier trapped elsewhere 0.5 eV. Charges that weren't tried can be lower, as the film itself can trap further carriers. A bond is any contact within 0.45 Å of the covalent radii's sum that no third atom bridges at over 80°. Formation energies have the Fermi level at the method's own valence edge, and exchange atoms with hcp Hf and Si. They leave out what the glass itself gained, where undoing the defect shows a gain. If the Hf held all the change, its formal valence would be the charge plus 4. An atom's spin or share is that in its Voronoi cell.", "charges_tried": ["+1", "0", "−1"], "site": "3 of 6", "place_angstrom": [2.94, 1.07, 10.08], "bonds_of_the_Si_that_was_there_in_r2scan": "O at 1.63, O at 1.65, N at 1.73, N at 1.73 Å", "the_host_cells_atoms_by_number_of_bonds_in_r2scan": {"N": {"2": 1, "3": 19}, "O": {"2": 49, "3": 1}, "Si": {"4": 40}}, "structure_before_relaxing_made_from_the_r2scan_host": {"lattice_angstrom": [[11.6, 0.267, -0.137], [0.267, 11.379, 0.111], [-0.137, 0.111, 11.269]], "positions_angstrom": {"N1": [10.66, 8.31, 9.76], "N2": [6.32, 10.65, 8.86], "N3": [9.03, 11.58, 1.66], "N4": [0.38, 2.73, 5.43], "N5": [5.75, 4.04, 0.46], "N6": [9.39, 2.13, 3.01], "N7": [0.46, 5.58, 5.05], "N8": [8.71, 9.1, 3.46], "N9": [8.63, 5.84, 7.69], "N10": [0.14, 0.65, 1.58], "N11": [6.67, 2.21, 2.33], "N12": [10.75, 4.31, 6.97], "N13": [6.75, 9.85, 6.01], "N14": [4.08, 11.04, 10.7], "N15": [3.14, 1.03, 8.37], "N16": [11.04, 7.17, 7.24], "N17": [11.23, 8.55, 4.75], "N18": [7.51, 11.49, 4.0], "N19": [1.23, 5.93, 2.29], "N20": [3.11, 2.29, 5.88], "O21": [8.53, 3.52, 9.01], "O22": [10.58, 6.41, 0.52], "O23": [11.06, 1.41, 7.45], "O24": [10.73, 4.4, 2.2], "O25": [3.9, 9.74, 8.29], "O26": [10.17, 6.84, 2.97], "O27": [8.75, 8.47, 7.62], "O28": [2.94, 11.08, 1.73], "O29": [3.9, 3.63, 8.17], "O30": [2.16, 3.85, 3.79], "O31": [10.66, 10.77, 3.22], "O32": [3.96, 5.94, 7.03], "O33": [4.07, 2.56, 1.99], "O34": [8.33, 3.08, 0.31], "O35": [1.47, 10.13, 3.6], "O36": [3.3, 7.2, 0.8], "O37": [1.34, 1.04, 10.48], "O38": [1.55, 10.59, 7.69], "O39": [4.62, 1.1, 4.02], "O40": [4.81, 9.13, 1.45], "O41": [5.85, 6.69, 0.59], "O42": [3.05, 4.59, 0.67], "O43": [1.83, 1.27, 3.64], "O44": [1.87, 7.54, 6.35], "O45": [5.56, 0.97, 6.52], "O46": [10.76, 10.06, 7.71], "O47": [6.25, 8.66, 4.02], "O48": [3.63, 11.07, 6.06], "O49": [3.56, 2.44, 10.71], "O50": [9.65, 4.41, 4.5], "O51": [1.16, 6.38, 10.83], "O52": [8.02, 4.45, 2.36], "O53": [11.61, 11.2, 5.51], "O54": [8.81, 10.16, 10.03], "O55": [7.75, 1.23, 9.98], "O56": [11.31, 10.87, 10.62], "O57": [6.25, 4.62, 7.84], "O58": [5.22, 0.18, 1.65], "O59": [1.4, 2.96, 7.97], "O60": [4.95, 8.57, 10.26], "O61": [7.26, 5.57, 10.06], "O62": [10.77, 5.58, 9.39], "O63": [6.6, 7.23, 6.44], "O64": [3.04, 6.22, 4.48], "O65": [4.67, 5.67, 9.63], "O66": [4.3, 8.2, 5.75], "O67": [10.1, 9.19, 1.02], "O68": [8.22, 11.56, 7.68], "O69": [10.29, 2.01, 10.48], "O70": [8.93, 7.15, 5.3], "Si71": [4.12, 3.39, 0.61], "Si72": [5.16, 1.51, 2.57], "Si73": [10.22, 0.91, 2.2], "Si74": [3.32, 6.95, 5.93], "Si75": [3.11, 10.95, 7.59], "Si76": [11.1, 5.98, 1.97], "Si77": [7.33, 9.91, 4.32], "Si78": [1.48, 0.11, 2.59], "Si79": [4.7, 5.01, 8.13], "Si80": [7.89, 1.13, 2.8], "Si81": [7.65, 4.85, 8.64], "Si82": [8.73, 2.47, 10.25], "Si83": [4.25, 1.02, 5.56], "Si84": [11.66, 11.25, 7.12], "Si85": [5.82, 5.58, 10.8], "Si86": [10.34, 5.67, 7.84], "Si87": [4.74, 7.85, 0.46], "Si88": [5.88, 8.44, 5.6], "Si89": [10.32, 8.54, 8.07], "Si90": [9.41, 10.02, 2.23], "Si91": [8.19, 7.19, 6.76], "Si92": [10.2, 9.68, 10.7], "Si93": [9.71, 7.88, 4.1], "Si94": [9.41, 3.85, 3.0], "Si95": [1.88, 2.52, 4.67], "Si96": [2.24, 5.98, 0.85], "Si97": [0.07, 2.6, 7.14], "Si98": [2.92, 2.53, 7.57], "Si99": [11.06, 4.46, 5.28], "Si100": [11.49, 0.99, 10.96], "Si101": [11.18, 6.78, 10.39], "Si102": [7.14, 3.5, 1.34], "Si103": [1.76, 5.41, 3.88], "Si104": [6.72, 11.09, 7.17], "Si105": [0.36, 7.08, 5.94], "Si106": [4.88, 10.02, 9.55], "Si107": [7.88, 11.23, 9.26], "Si108": [11.73, 10.12, 4.33], "Si109": [4.36, 10.63, 1.11], "Hf110": [2.94, 1.07, 10.08]}}, "gap_in_hse06_ev": 5.06, "gap_in_r2scan_ev": 4.09, "levels": [{"charges": "+1/0", "above_valence_edge_in_hse06_ev": 0.43, "below_conduction_edge_in_hse06_ev": 4.63, "above_valence_edge_in_r2scan_ev": -0.17, "notes_on_hse06": ["Here a carrier lies mainly on the film's atoms beyond the defect's first neighbours at charge +1, in a trap that the film has anyway or that the defect made."]}, {"charges": "0/−1", "above_valence_edge_in_hse06_ev": 3.34, "below_conduction_edge_in_hse06_ev": 1.73, "above_valence_edge_in_r2scan_ev": 2.53, "notes_on_hse06": ["Here a carrier lies mainly on the film's atoms beyond the defect's first neighbours at charge −1, in a trap that the film has anyway or that the defect made."]}], "states_in_hse06": [{"charge": "+1", "unpaired_electrons": 1, "carriers": "some trapped elsewhere in the film", "lowest_of_the_charges_tried_at_fermi_levels": "below 0.43 eV", "formation_energy_in_r2scan_ev": -0.72, "correction_included_in_hse06_ev": 0.56, "bonds_of_the_added_Hf": "O at 1.92, O at 1.93, N at 2.02, N at 2.03 Å", "atoms_with_most_spin": [{"atom": "N18", "spin": 0.81, "from_the_added_atom_angstrom": 6.7, "bonds": "Si at 1.69, Si at 1.69 Å"}], "unpaired_electrons_tried_in_either_method": [1], "starts": {"HSE06": 3, "r²SCAN": 14}, "largest_force_ev_per_angstrom": 0.039, "relaxed_positions_of_atoms_that_moved_over_0.15_angstrom": {"N5": [5.78, 4.23, 0.65], "N11": [6.65, 2.3, 2.45], "N15": [3.29, 0.99, 8.04], "N18": [7.56, 11.38, 3.89], "N19": [1.18, 6.09, 2.35], "N20": [3.21, 2.3, 5.65], "O29": [3.98, 3.58, 8.05], "O33": [4.06, 2.76, 2.15], "O36": [3.25, 7.47, 0.88], "O37": [0.99, 1.15, 10.36], "O39": [4.73, 0.91, 3.89], "O40": [4.95, 9.26, 1.42], "O42": [3.12, 4.9, 0.93], "O45": [5.6, 0.93, 6.36], "O48": [3.65, 11.0, 5.86], "O49": [3.62, 2.87, 10.84], "O51": [1.16, 6.52, 10.9], "O55": [7.54, 1.23, 9.98], "O58": [5.18, 0.42, 1.43], "O59": [1.54, 2.88, 7.89], "O69": [10.04, 1.94, 10.56], "Si71": [4.15, 3.68, 0.81], "Si75": [3.16, 10.9, 7.41], "Si82": [8.53, 2.46, 10.28], "Si83": [4.27, 0.95, 5.41], "Si96": [2.22, 6.23, 0.95], "Si98": [3.04, 2.51, 7.33], "Si100": [11.27, 0.97, 10.96], "Si102": [7.13, 3.61, 1.45], "Hf110": [2.87, 1.31, 10.0]}}, {"charge": "0", "unpaired_electrons": 0, "lowest_of_the_charges_tried_at_fermi_levels": "above 0.43 eV and below 3.34 eV", "formation_energy_in_r2scan_ev": -0.89, "bonds_of_the_added_Hf": "O at 1.92, O at 1.92, N at 2.02, N at 2.02 Å", "unpaired_electrons_tried_in_either_method": [0], "starts": {"HSE06": 1, "r²SCAN": 7}, "largest_force_ev_per_angstrom": 0.043, "relaxed_positions_of_atoms_that_moved_over_0.15_angstrom": {"N5": [5.8, 4.22, 0.64], "N15": [3.27, 0.99, 8.08], "N19": [1.19, 6.07, 2.35], "N20": [3.18, 2.28, 5.67], "O28": [2.93, 11.17, 1.59], "O29": [3.98, 3.58, 8.04], "O33": [4.1, 2.73, 2.13], "O36": [3.24, 7.44, 0.85], "O37": [0.98, 1.15, 10.36], "O39": [4.58, 0.92, 3.87], "O40": [4.92, 9.23, 1.43], "O42": [3.14, 4.87, 0.93], "O45": [5.55, 0.9, 6.37], "O48": [3.59, 10.99, 5.88], "O49": [3.63, 2.86, 10.83], "O55": [7.53, 1.24, 9.98], "O58": [5.19, 0.38, 1.44], "O59": [1.53, 2.88, 7.9], "O67": [9.95, 9.16, 1.02], "O69": [10.04, 1.94, 10.5], "Si71": [4.18, 3.66, 0.81], "Si75": [3.14, 10.89, 7.44], "Si82": [8.53, 2.46, 10.27], "Si83": [4.23, 0.92, 5.41], "Si96": [2.22, 6.19, 0.94], "Si98": [3.02, 2.5, 7.35], "Si100": [11.26, 0.97, 10.96], "Hf110": [2.87, 1.29, 10.03]}}, {"charge": "−1", "unpaired_electrons": 1, "carriers": "some trapped elsewhere in the film", "lowest_of_the_charges_tried_at_fermi_levels": "above 3.34 eV", "formation_energy_in_r2scan_ev": 1.65, "correction_included_in_hse06_ev": 0.12, "bonds_of_the_added_Hf": "O at 1.92, O at 1.93, N at 2.02, N at 2.03 Å", "atoms_with_most_spin": [{"atom": "Si90", "spin": 0.67, "from_the_added_atom_angstrom": 6.7, "bonds": "O at 1.66, N at 1.72, N at 1.74 Å"}], "other_minima": [{"uncorrected_energy_over_this_in_hse06_ev": 1.59, "unpaired_electrons": 1, "carriers": "on or beside the defect"}], "unpaired_electrons_tried_in_either_method": [1], "starts": {"HSE06": 2, "r²SCAN": 10}, "largest_force_ev_per_angstrom": 0.034, "relaxed_positions_of_atoms_that_moved_over_0.15_angstrom": {"N5": [5.78, 4.19, 0.63], "N8": [8.78, 9.24, 3.5], "N10": [0.01, 0.58, 1.63], "N15": [3.34, 1.03, 8.16], "N18": [7.23, 11.48, 3.8], "N20": [3.13, 2.26, 5.71], "O28": [2.9, 11.18, 1.56], "O31": [10.75, 11.19, 3.82], "O33": [4.14, 2.65, 2.16], "O35": [1.46, 10.05, 3.42], "O36": [3.23, 7.36, 0.79], "O37": [0.94, 1.21, 10.47], "O38": [1.66, 10.66, 8.16], "O39": [4.44, 0.87, 3.9], "O42": [3.12, 4.79, 0.97], "O45": [5.5, 0.87, 6.36], "O48": [3.51, 10.98, 6.01], "O49": [3.63, 2.81, 10.85], "O53": [12.31, 10.92, 5.74], "O55": [7.52, 1.24, 9.97], "O58": [5.17, 0.32, 1.48], "O59": [1.49, 2.83, 7.91], "O67": [9.87, 9.12, 0.94], "O69": [10.02, 1.92, 10.52], "Si71": [4.18, 3.58, 0.85], "Si73": [10.2, 0.79, 2.45], "Si82": [8.52, 2.47, 10.28], "Si83": [4.16, 0.89, 5.45], "Si84": [11.87, 11.17, 7.25], "Si90": [8.71, 9.86, 1.87], "Si96": [2.21, 6.12, 0.94], "Si98": [3.0, 2.5, 7.39], "Si100": [11.21, 0.96, 11.04], "Si108": [11.86, 10.18, 4.39], "Hf110": [2.83, 1.23, 10.11]}}], "notes_on_the_results": {"warnings": ["HSE06 often shares a hole between two O in silica, as at five of our six sites of Al there, where spin resonance finds it on one."]}}